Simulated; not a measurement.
{"formula": "InTe2Se", "space_group": "P2_1/m", "property": "surface energy and work function", "of": {"face": "(1 0 -1)", "termination": "Te (out of TeSe), with Se (out of TeSe) at 1.19 Å and Te at 2.17 Å beneath it as cut"}, "method": {"name": "r²SCAN+rVV10 on a slab", "program": "dft", "known_error": "In our r²SCAN tests, work functions were 0.2 eV too low on average and up to 0.7 (37 faces of 16 crystals), and five elements' mean surface energies within 21% of measurement; compounds' are untested."}, "notes": ["The surface stress is rough: in our test on one face of a metal, it went from 0.8 to 1.9 N/m with the mesh and the thickness.", "Layers, chains or molecules can stay where the learned potential left them, with forces under the limit, so the outer atoms' moves are unsure.", "The cut isn't flat, but goes round some atoms.", "The cut breaks 7.0 Te–Te (3.08 Å) bonds per nm², besides 7.0 In–Se (3.52 Å) contacts, for the two new faces together.", "The slab is bare and stoichiometric. A learned potential (PET-OMat) chose its cut and starting positions, from which r²SCAN+rVV10 relaxed it. A reconstruction may have been missed, and no other thickness was tried.", "The values leave out spin–orbit coupling."], "structure": {"cell": {"a": 4.406, "b": 4.289, "c": 12.587, "beta": 90.52}, "sites": [["In", "2e", 0.1025, 0.25, 0.117], ["Te", "2e", 0.2194, 0.25, 0.3411], ["Te", "2e", 0.2811, 0.25, 0.6391], ["Se", "2e", 0.2726, 0.25, 0.915]], "relaxed_in": "r²SCAN+rVV10", "starting_structure": "a calculated one from the Alexandria database", "slab": {"atoms": 24, "thickness_A": 12.5, "surface_cell": {"a": 4.29, "b": 13.3, "gamma": 90.0}}}, "values": {"surface_energy_J_per_m2": 0.4, "work_function_eV": 5.32, "tensile_surface_stress_averaged_over_directions_N_per_m": 1.0, "outer_atoms_move_out_from_slab_middle_A": {"Te": -0.04}}, "ground_state": {"method": "r²SCAN+rVV10", "program": "dft", "energy_above_hull_meV_per_atom": 85, "magnetic_order": "none"}, "notes_on_the_results": {"notes": ["Another cut of this face gives 0.31 J/m²."]}, "run_times": {"this_property": ["The learned potential PET-OMat, first guess at the structure, which DFT may not use (8 atoms): 7 s on 4 vCPUs (AMD EPYC).", "The learned potential PET-OMat, screening and relaxations of candidate slabs, 3 runs (at most 112 atoms): from 47 s (1 face) to 4.2 min (14 faces) on 16 vCPUs, summing to 5.9 min.", "r²SCAN+rVV10 relaxation in a fixed cell, 4 runs (cell with vacuum): from 13 s (8 atoms, 81 k-points, 5 steps) to 99 s (24 atoms, 27 k-points, 10 steps) on 16 vCPUs (AMD EPYC), summing to 4.1 min.", "r²SCAN+rVV10 single point, 7 runs: from 9 s (8 atoms, 169 k-points, cell with vacuum) to 40 s (24 atoms, 65 k-points, cell with vacuum) on 16 vCPUs (AMD EPYC), summing to 3.1 min.", "Together these used 3.5 vCPU-hours.", "These runs were for 4 cuts of its faces together."]}}